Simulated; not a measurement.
{"formula": "BaPdNpS3", "space_group": "P2_1/m", "property": "Mössbauer parameters", "of": {"nucleus": "237Np"}, "method": {"name": "r²SCAN", "program": "dft", "known_error": "In our tests its isomer shifts missed 6 measured ones by 6 mm/s on average, of a range of 92."}, "notes": ["The parameters are for atoms at rest. They are calculated with harder PAW data than usual. Velocities are for the γ ray of 59.54 keV. The coupling is eQVzz, for the ground level's tabulated quadrupole moment Q of +3886 mb (Stone, IAEA, INDC(NDS)-0833, 2021).", "The isomer shift is against NpAl₂, from the density at the nucleus by a straight line that is fitted to the measured shifts of 6 sites. So few sites, of which only one is in a metal, make the known error itself unsure. The one of Np(VI) was missed by 16 mm/s when it was left out of the fit. We haven't compared this nucleus's calculated couplings with measured ones.", "Spin–orbit coupling is left out, which can move the gradients at and beside Np. In our tests it moved some heavy elements' by next to nothing, and Bi's in Bi₂Se₃ by over half.", "The gradients are those of the magnetic state, whose order, uneven filling of the orbitals or slight distortion can give a site a gradient or an asymmetry that the structure's symmetry forbids.", "The remaining notes are on the crystal's structure and ground state.", "A partly filled 5f shell has several states in r²SCAN, and a calculation can end in one that is up to 0.1 eV per atom above the lowest, with another gap and another ranking of the magnetic orders. In our tests, r²SCAN's volumes for metals with moments on uranium, plutonium or americium ran from 6% too small to 15% too large.", "The ground state's moments on neptunium are the spins alone, without the orbital moments that spin–orbit coupling brings. The real moments on neptunium, and their order, may be quite different, and in many such metals they vanish.", "DFT can miss strong correlation in the 5f bands of neptunium, so the real states at the Fermi level may be quite different.", "r²SCAN can give a metal moments that are too large, or that the real one lacks, and can choose the wrong order."], "values": {"sites": {"Np": {"isomer_shift_mm_per_s": 12, "quadrupole_coupling_mm_per_s": null}}}, "structure": {"cell": {"a": 8.531, "b": 4.081, "c": 9.122, "beta": 107.35}, "sites": [["Ba", "2e", 0.2019, 0.25, 0.2399], ["Pd", "2e", 0.1032, 0.25, 0.5595], ["Np", "2e", 0.6844, 0.25, 0.1692], ["S", "2e", 0.1079, 0.25, 0.8635], ["S", "2e", 0.55, 0.25, 0.8481], ["S", "2e", 0.7641, 0.25, 0.4757]], "relaxed_in": "r²SCAN", "starting_structure": "a calculated one from the Alexandria database"}, "ground_state": {"method": "r²SCAN", "program": "dft", "energy_above_hull_meV_per_atom": 31, "magnetic_order": "antiferromagnetic"}, "notes_on_the_results": {"notes": ["At Np the calculation gives a quadrupole coupling eQVzz of +18.15 mm/s, from Vzz = +9.28 at 83° to its shortest bond (to S) and η = 0.43, with Vzz in 10²¹ V/m².", "No quadrupole coupling is given as a value, since the f shell may be partly filled, and this calculation can't be relied on for which of its orbitals are filled.", "No hyperfine field is given, since at Np it usually comes mostly from the 5f electrons' orbital moment, which needs spin–orbit coupling."]}, "run_times": {"this_property": ["r²SCAN single point with electric field gradients (24 atoms, 324 k-points, spin-polarised, 800 eV cutoff): 24 min on 32 vCPUs (Intel Xeon).", "r²SCAN single point with electric field gradients (24 atoms, 144 k-points, spin-polarised, 800 eV cutoff): 30 min on 16 vCPUs (Intel Xeon).", "Together these used 21 vCPU-hours."]}}